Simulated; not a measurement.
{"formula": "PtP2O6", "space_group": "Pmna", "property": "point defect", "of": {"defect": "O vacancy", "site": ["O", "8i", 0.114, 0.264, 0.8277]}, "method": {"name": "r²SCAN supercell at one k-point, searched from several starting structures in PBEsol, corrected for its size, and set against HSE06's band edges", "program": "VASP 6.6.1, with our DFT code for the band edges and the permittivity, and pydefect 0.10.1 for the correction", "known_error": "Seven anion vacancies' levels were 0.6 eV from measured ones on average; formation energies were 0.5 eV off for Schottky and Frenkel pairs, nearly all in halides, and a like calculation of neutral oxygen vacancies was 0.8 eV off."}, "notes": ["The remaining notes are on the crystal's structure and ground state.", "In our tests on compounds of Rh, Ir, Pd, Pt or Au with oxygen or a halogen, the gap in r²SCAN was typically 30 to 50% narrower than HSE06's, which may itself be too wide.", "With spin–orbit coupling a gap in r²SCAN is usually too narrow, so it needn't be nearer the real one than the gap without."], "caution": "Some of these results are doubtful; see the notes after them.", "values": {"host_band_gap_eV": 4.39, "stable_charges": [0, -1, -2], "further_charges_may_be_stable": true, "transition_levels": [{"charges": "0/-1", "above_valence_band_eV": 3.15, "below_conduction_band_eV": 1.24}, {"charges": "-1/-2", "above_valence_band_eV": 3.85, "below_conduction_band_eV": 0.54}], "formation_energy_with_fermi_level_at_valence_band_top_eV": {"0": 0.93, "-1": 4.07, "-2": 7.93}, "formation_energy_with_fermi_level_in_mid_gap_eV": 0.93, "growth_for_these_energies": {"favours_the_defect": "most", "chemical_potentials_from_elements_at_0_K_eV": {"O": -1.56}, "in_equilibrium_with": ["elemental Pt", "solid P₂O₅ from the Materials Project"]}, "opposite_growth": {"chemical_potentials_from_elements_at_0_K_eV": {"O": -1.32}, "in_equilibrium_with": ["solid PtP₂O₇ from the Materials Project"], "adds_to_formation_energy_eV": 0.23}, "unpaired_electrons": {"0": 0, "-1": 1, "-2": 0}, "capture_of_a_carrier": {"charge_before": -1, "captures": "hole", "zero_phonon_line_eV": 3.15, "relaxation_energy_eV": 1.36, "mean_phonon_energy_meV": 67, "huang_rhys_factor": 20.4, "classical_barrier_to_nonradiative_capture_eV": 0.59, "emission_peak_if_radiative_eV": 1.79, "emission_width_at_300_K_eV": 0.76}}, "structure": {"cell": {"a": 12.47, "b": 4.584, "c": 4.286}, "sites": [["Pt", "2a", 0, 0, 0], ["P", "4f", 0.1723, 0.5, 0], ["O", "4g", 0.25, 0.3531, 0.25], ["O", "8i", 0.114, 0.264, 0.8277]], "relaxed_in": "r²SCAN", "starting_structure": "a guess, made by putting other elements into another crystal's structure, and relaxing or resizing it with learned potentials"}, "ground_state": {"method": "r²SCAN", "program": "our DFT code", "energy_above_hull_meV_per_atom": 0, "magnetic_order": "none"}, "notes_on_the_results": {"notes": ["Charges from +2 to −4 were calculated, in a supercell of 90 atoms whose images lie 9.7 Å apart. There, at one mean-value k-point, away from Γ, VASP relaxed 13 defect structures with PBEsol, and then, with r²SCAN, the best at each charge that the defect held. A relaxation stops, often at its first step in the second functional, once it is predicted to gain under 4 meV more in the first or 8 meV in the second, and that gain is counted. One that runs out of steps may have up to 50 meV left. The size correction (after Kumagai and Oba) uses a static permittivity of 4.2 to 5.4 by axis. Of two sites it is on the one that is lowest at a charge of +2, by 1.59 eV in PBEsol. Its other charges were started only there, and on another site its levels may differ.", "Aligned by the mean electrostatic potential, HSE06's valence-band top lies 0.82 eV below r²SCAN's, and its conduction-band bottom 0.76 eV above r²SCAN's, whose gap is 2.81 eV with the supercell's settings. These values leave out spin–orbit coupling, which narrows the ground state's gap by 0.22 eV. Unless it is said below, a deep level stays put while those edges move, so its depth changes by that edge's shift.", "At a charge of 0, its nearest P (at first 1.50 Å away) moves about 0.2 Å inwards. At a charge of −1, with one unpaired electron and 75% of the atoms' spin on one Pt, its nearest P (at first 1.50 Å away) moves about 0.15 Å inwards. At a charge of −2, one Pt atom nearby moves 1.4 Å, and then has 2 P at 2.08 to 2.49 Å and 1 O at 2.08 Å.", "At a charge of −1 the defect can capture a hole from the valence-band top, which frees 3.15 eV. The atoms then move, by 4.2 amu^½ Å in mass-weighted distance, and give 1.36 eV to phonons, so the emission peaks at 1.79 eV. Of that relaxation, 0.19 eV is the correction for the cell's size, mostly for the ions' polarisation beyond it. The motion and its forces are only those within the cell. By the forces that set off that motion, the phonons' mean energy is 67 meV, and so the Huang–Rhys factor is 20. That makes the band 0.71 eV wide at half its height in the cold, and 0.76 eV at 300 K. The two states' parabolas cross 0.59 eV up, which is the classical barrier to capture without light. Any error in HSE06's gap passes into these energies. Stiff modes rule the phonons' mean energy, so the Huang–Rhys factor is a lower bound. The hole is taken from its band's edge, though by this method it first traps itself in this crystal, by 0.35 eV, which would lower the zero-phonon line by as much. In our tests in GaN, this method's emission peaks were 0.15 to 0.9 eV too low.", "At a charge of +2, the P that has lost its O may regain a fourth bond by sharing an anion from nearby. Two thirds of such vacancies relaxed to that form in our runs, but no starting structure had it, and this one may have missed it. Of eight that missed it and were repeated in a larger supercell, two reached it there, in zircon-type YVO₄ and ScVO₄, and their energies fell by 1.7 and 1.0 eV. So here the energy at +2 may be too high, and a level too low or missing.", "O₂ is taken as no richer than at 1000 K and 1 bar, and all else is at 0 K. With the Fermi level less than 0.43 eV below the conduction-band bottom its energy is below zero, so it would form until it had pushed the Fermi level back.", "The level (−1/−2) lies inside r²SCAN's own conduction band, and would leave the gap if it moved with that edge to HSE06's. By this method, the last electron at a charge of −2 is bound hardly more deeply, if at all, than one that traps itself in the perfect crystal, which gains 1.07 eV with its self-interaction avoided. So it may belong or pass to the host, and that charge may not be stable. Only the nearest neighbours are listed, so longer bonds may be left out. In such a compound of Pt, HSE06's gap may be too wide as well as too narrow, and the levels' depths err with it. The edges' error also passes into the formation energies of charged states, and of those with a shallow or localised carrier."]}, "run_times": {"this_property": ["Our DFT code, r²SCAN single point (18 atoms, 40 k-points): 14 s on 4 vCPUs (Intel Xeon).", "Our DFT code, HSE06 single point with band energies (18 atoms, 36 k-points, bands at 6 k-points): 83 s on 16 vCPUs (AMD EPYC).", "Our DFT code, r²SCAN single point with band energies (18 atoms, 96 k-points, bands at 4 k-points): 17 s on 4 vCPUs (Intel Xeon).", "Our DFT code, r²SCAN DFPT Γ-point phonons, permittivity and Born charges with their ground state (18 atoms, 40 k-points, further k-points of its own for the field's response): 38 s on 16 vCPUs (AMD EPYC).", "pydefect, finite-size charge corrections, 14 runs: 2 to 6 s each on 4 vCPUs, summing to 35 s.", "Its runs, timed or not, include those on the perfect crystal, and any on an element, but not those behind its hull of competing phases."]}}